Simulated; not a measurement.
{"property": "core-level binding energies and their shifts (XPS)", "surface": "α-cristobalite SiO₂(101) with 4.9 single silanols per nm²", "species": "What this step leaves on the surface.", "step": "Later ligand exchange, on α-cristobalite SiO₂(101) with 4.9 single silanols per nm²: first WF₆ binds at O–H and loses F as HF; and in this step the grafted group loses F as HF to another O–H", "equation": "O–H* + O–WF₅* → (O)₂WF₄* + HF", "notation": "A star marks what is bound to the surface. The atoms before a grafted atom count the surface's hydrogens that its ligands have taken, and it may be bonded to more.", "molecules": ["WF₆, tungsten hexafluoride", "HF, hydrogen fluoride"], "structure_from": "r²SCAN+rVV10 in our DFT code relaxed it, after a search with a learned potential. In that functional the step's energy is +0.58 eV, where a negative one is downhill. That doesn't show that the step occurs, and the product may have lower forms.", "series": ["Core levels after a step on several surfaces: first WF₆ binds at X–H and loses F as HF; and in this step the grafted group loses F as HF to another X–H, changing the surface", "Core levels after a step on α-cristobalite SiO₂(101) with 4.9 single silanols per nm²: WF₆ loses one F after another, the first as it arrives from the gas, changing the number of ligands already lost"], "slab": "The slab was cut from the bulk crystal, with two sheets of tetrahedra. Its lowest layers are held at the bulk's places, and their cut bonds are capped with H. Its top was annealed with the learned potential PET-MAD-S 1.6, and r²SCAN+rVV10 then chose among several forms. Here its cell has 64 O, 32 Si, 14 H, W and 4 F in all, on 1.63 nm², which makes 0.61 of the added species per nm².", "definition": "A binding energy is the energy that takes one electron out of that atom's core shell, with the other electrons relaxed and the nuclei held, as in the main line of an X-ray photoelectron spectrum (XPS). It counts from the clean face's vacuum level, with the substrate's own lines held where they are on the clean face, as spectra are aligned in practice. A measured spectrum counts from the sample's Fermi level, and so lies several eV lower, so it's the distances between the lines here, the substrate's included, that compare with one. A shift is this line less the other, so that a positive one is a higher binding energy. Its initial-state part is the change in the depth of the shell's Kohn–Sham level without a hole, and its final-state part is the rest, which is negative where the hole is better screened. Satellites, multiplets and vibrations are left out.", "method": "Plane-wave PAW DFT in VASP 6.6.1, in r²SCAN, HSE06 and PBEsol, all on that one structure, with a cutoff of 450 eV, real-space projectors, Gaussian smearing of 0.05 eV, the Γ point, and the Coulomb kernel cut off across the vacuum. The PAW files are O, Si_GW, H, W_sv_GW and F. Each energy is the difference of two self-consistent total energies, with and without the hole (ΔSCF). The hole is spherical and has no spin, and the rest of the core is frozen. The runs have no spin. The electron leaves the slab. Our own classical correction turns the thin slab, with a hole in every cell, into a thick solid with one hole. It treats the hole as a charge in a layered dielectric (after Komsa and Pasquarello, Phys. Rev. Lett. 110, 095505, 2013), whose permittivity is the slab's own answer to a field in r²SCAN. With a hole the bands' fillings are held, with few or no empty bands, so VASP's warnings of too few bands and of their order are expected. The energy is minimised until a step gains under 3 meV, or for at most 16 steps (twice, if those still gain over 30), in PBEsol from the ground state's orbitals, and then in each other functional from the last one's. That aims at the state which grows out of the ground state, though where the hole pulls an empty level down, electrons can drift into it. Charges are Bader's, from critic2, and count the hole's own. They're only a rough guide to a shift, since a hole makes its atom's basin swell, and the border between two atoms of one element moves easily. So a species' gain of Bader electrons overstates what the hole draws from the slab, most of all where its atom is bonded to the surface. A bond here is a distance within about 0.4 Å of the sum of two covalent radii.", "scale": "The calculation gives only differences, so each functional is made to match one measured line of each element, which no shift depends on: W 4f7/2 at 31.4 eV from the Fermi level in tungsten (as given by the X-Ray Data Booklet), with HSE06 made to match r²SCAN on a smaller cell of it; F 1s at 694.31 eV in HF gas (as given by Beach, 1985); O 1s at 539.9 eV in H2O gas (as given by Ozaki et al., 2016); Si 2p3/2 at 107.1 eV in SiH4 gas (our estimate from the 107.3 eV that Ozaki et al., 2016 give for Si 2p, which we take for the doublet's centre).", "known_errors": "Our lab check was on OH, water and small molecules on oxides, half of them on TiO₂. r²SCAN missed 14 measured shifts between two lines of one element in one sample by 0.30 eV on average, or 11% of their mean size (HSE06 by 0.31 eV and PBEsol by 0.29 eV), and by 1.1 at most, and had the right sign in 14 of the 14 of 0.2 eV or more. It missed 4 distances between lines of unlike elements by 0.34 eV on average, or 0.16% (HSE06 by 0.26 eV and PBEsol by 0.53 eV), and by 0.5 at most. That met our own marks. It had no case like this one, with such a species on this sort of substrate, so these values' errors may be larger. A transition metal's own line in a compound is less sure: r²SCAN missed 6 measured shifts of Ti, Cr, Fe and Co between gases by 0.45 eV on average, or 18% (HSE06 by 0.30 eV). The scale of W is set in a metallic crystal, and carries over to other materials less well. On such scales r²SCAN's binding energies of gases were off from measurements by -0.1 to +0.1 eV for Sn, -1.2 to -0.3 eV for Ti, -1.1 to -0.3 eV for Cr, +0.3 to +0.4 eV for Fe and +0.2 to +0.9 eV for Co (at most 0.3%), and no other element was tested. A distance between such a line and another element's has that error too, and shifts between like compounds should be surer. On the molecules by which we chose the PAW files, r²SCAN's shifts differed on average from those of all-electron PySCF, whose whole core relaxes, by 0.07 eV for W (1%; 4 molecules; 0.03 eV in the final-state part alone), 0.03 eV for F (3%; 8 molecules; 0.01 eV in the final-state part alone), 0.03 eV for O (2%; 8 molecules; 0.05 eV in the final-state part alone) and 0.18 eV for Si (7%; 6 molecules; 0.11 eV in the final-state part alone). In tests on a few insulators and semiconductors, a line moved by 0.03 eV on average and 0.16 at most with the holes twice as far apart, at the same coverage (21 holes, in PBEsol); by 0.03 eV on average and 0.10 at most with a thicker slab (9 holes, in PBEsol); by 0.01 eV on average and 0.08 at most with a finer k-mesh (15 holes, in PBEsol); by 0.03 eV on average and 0.13 at most with a cutoff of 600 eV and exact projectors (9 holes, in r²SCAN). Between our thin slabs of one compound, the distance of the substrate's own lines from each other varies by up to about 0.4 eV (0.7 in SrTiO₃). No shift of a surface species from a free molecule was checked against measurements, and such a one also has the error of the face's vacuum level. The lines are for this coverage, and include the field of the species in the other cells. In three PBEsol tests outside metals, a quarter of the coverage moved a line by 0.14 to 0.37 eV, or 14 to 27% of the species' change to the vacuum level. A line also depends on its structure: bonds 0.02 Å shorter moved one molecule's Hf 4f by 0.22 eV.", "substrate": {"about": "Its own lines are of a hole on one atom near the clean slab's middle, which is only 4 Å under its outermost atoms, moved by their initial-state shifts to the mean of that element's atoms there.", "binding_energy_eV": {"Si 2p3/2": {"r²SCAN": 108.64, "HSE06": 108.69, "PBEsol": 108.4}, "O 1s": {"r²SCAN": 537.97, "HSE06": 537.95, "PBEsol": 537.94}}, "electronic_permittivity_in_the_slab's_middle_in_r²SCAN": 2.2, "change_of_the_vacuum_level_from_the_clean_face's_in_r²SCAN_eV": 0.32}, "lines": [{"line": "W 4f7/2", "atom": "W1", "which_is": "W in F4W, bonded to 4 F, and to 2 O of the surface", "atoms_like_it_with_itself": 1, "bond_lengths_ang": {"F": [1.85, 1.86, 1.87, 1.87], "surface O": [1.86, 1.86]}, "height_over_the_clean_face's_outermost_heavy_atom_ang": 1.0, "doubt": "Its energy was slow to settle, probably as electrons drifted into a level that the hole pulls down. So every functional's value may include some or all of that transfer, and a measured line may be split, or lie higher. The functionals differ by over 1 eV, which is far more than usual.", "binding_energy_eV": {"r²SCAN": 43.54, "HSE06": 44.15, "PBEsol": 42.9}, "shifts": [{"from": "free WF6's W bonded to 6 F", "eV": {"r²SCAN": -2.33, "HSE06": -2.3, "PBEsol": -2.28}, "initial-state_part_in_r²SCAN_eV": -0.79, "final-state_part_in_r²SCAN_eV": -1.54}], "in_r²SCAN": {"bader_charge_without_and_with_the_hole_e": [3.34, 3.17], "species'_gain_of_bader_electrons_with_the_hole": 0.65, "correction_for_the_hole's_images_already_included_eV": 2.07}}, {"line": "F 1s", "atom": "F2", "which_is": "F in F4W, bonded to W", "atoms_like_it_with_itself": 2, "bond_lengths_ang": {"W": [1.86]}, "height_over_the_clean_face's_outermost_heavy_atom_ang": 2.1, "doubt": "Its energy was slow to settle, probably as electrons drifted into a level that the hole pulls down. So every functional's value may include some or all of that transfer, and a measured line may be split, or lie higher. ", "binding_energy_eV": {"r²SCAN": 691.43, "HSE06": 691.5, "PBEsol": 691.37}, "shifts": [{"from": "free WF6's F bonded to W", "eV": {"r²SCAN": -1.96, "HSE06": -1.96, "PBEsol": -1.97}, "initial-state_part_in_r²SCAN_eV": -1.0, "final-state_part_in_r²SCAN_eV": -0.96}], "in_r²SCAN": {"bader_charge_without_and_with_the_hole_e": [-0.59, 0.06], "species'_gain_of_bader_electrons_with_the_hole": 0.34, "range_of_the_like_atoms'_initial-state_shifts_from_this_one_eV": [0.0, 0.05], "correction_for_the_hole's_images_already_included_eV": 2.19}}, {"line": "F 1s", "atom": "F3", "which_is": "F in F4W, bonded to W", "atoms_like_it_with_itself": 2, "bond_lengths_ang": {"W": [1.87]}, "hydrogen_bonds": ["accepted from O, 1.97 Å from the H"], "height_over_the_clean_face's_outermost_heavy_atom_ang": 0.9, "doubt": "Its energy was slow to settle, probably as electrons drifted into a level that the hole pulls down. So every functional's value may include some or all of that transfer, and a measured line may be split, or lie higher. ", "binding_energy_eV": {"r²SCAN": 691.9, "HSE06": 691.94, "PBEsol": 691.82}, "shifts": [{"from": "free WF6's F bonded to W", "eV": {"r²SCAN": -1.5, "HSE06": -1.51, "PBEsol": -1.52}, "initial-state_part_in_r²SCAN_eV": -0.55, "final-state_part_in_r²SCAN_eV": -0.95}], "in_r²SCAN": {"bader_charge_without_and_with_the_hole_e": [-0.63, 0.04], "species'_gain_of_bader_electrons_with_the_hole": 0.27, "correction_for_the_hole's_images_already_included_eV": 2.11}}, {"line": "O 1s", "atom": "O4", "which_is": "surface O bonded to Si, and to W of the species", "atoms_like_it_with_itself": 2, "bond_lengths_ang": {"Si": [1.66], "species W": [1.86]}, "height_over_the_clean_face's_outermost_heavy_atom_ang": -0.1, "binding_energy_eV": {"r²SCAN": 538.29, "HSE06": 538.36, "PBEsol": 538.26}, "shifts": [{"from": "the substrate's own line", "eV": {"r²SCAN": 0.32, "HSE06": 0.41, "PBEsol": 0.32}, "initial-state_part_in_r²SCAN_eV": 1.15, "final-state_part_in_r²SCAN_eV": -0.83}], "in_r²SCAN": {"bader_charge_without_and_with_the_hole_e": [-1.29, -0.79], "range_of_the_like_atoms'_initial-state_shifts_from_this_one_eV": [0.0, 0.05], "correction_for_the_hole's_images_already_included_eV": 2.06}}], "agreement_of_the_functionals": {"shifts_whose_sign_they_agree_on": 4, "shifts_whose_sign_they_disagree_on": 0, "their_mean_span": "0.04 eV, or 3% of the shifts' mean size"}, "clean_face's_top_atoms'_binding_energies_in_r²SCAN_eV": ["O bonded to H and Si, 0.3 Å deep: 538.52", "O bonded to 2 Si, 1.3 Å deep: 538.13", "O bonded to 2 Si, 1.9 Å deep: 538.04", "O bonded to 2 Si, 2.9 Å deep: 537.98"], "structure": {"about": "In Å, with z along the outward normal. The atoms with lines are numbered, and the rest of the species and the slab's nearest atoms follow.", "cell_ang": [[12.857, 0.0, 0.0], [-2.052, 12.692, 0.0], [0.0, 0.0, 21.0]], "atoms": ["W1 0.00 0.00 0.00", "F2 0.02 -1.44 1.17", "F3 -1.86 -0.11 -0.04", "O4 0.04 1.53 -1.06", "F 1.85 0.09 0.26", "F -0.21 1.06 1.50", "Si 0.19 2.47 -2.41", "O 0.13 -1.21 -1.41", "H -3.27 1.16 -0.59", "H 3.38 -1.05 -0.21", "O 0.39 1.40 -3.59", "O -1.17 3.29 -2.67", "O 1.43 3.49 -2.28", "O 3.76 -1.49 -0.98", "O -3.57 1.71 -1.33", "O -2.83 -0.37 -2.84", "O 2.55 0.20 -2.68", "Si 3.91 -0.63 -2.35", "Si 1.45 0.21 -3.86", "Si -3.72 0.98 -2.77", "Si 0.04 -2.15 -2.78"]}, "run_times": ["the ground state of a slab in VASP, in PBEsol and then r²SCAN and then HSE06, with its answer to a field (115 atoms): 1,273 s on 16 vCPUs (AMD EPYC).", "a core hole of a slab in VASP, in PBEsol and then r²SCAN and then HSE06, 4 runs (115 atoms): 848 to 1,072 s each on 16 vCPUs (AMD EPYC, Intel Xeon)."]}